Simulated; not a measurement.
{"formula": "Zn2WMoN4", "space_group": "P-6m2", "property": "electronic permittivity and Born charges", "method": {"name": "HSE06 perturbation theory, with the ions held, on the structure from r²SCAN", "program": "dft", "known_error": "In our tests of HSE06 on 19 crystals without moments, the electronic permittivity was typically 2% from the measured one, and at worst 35% too low."}, "notes": ["The indices and the reflectance, at normal incidence, hold well below the gap and above the vibrations, and the polarisability is by Clausius and Mossotti's relation. A single permittivity is a mean over directions, and the single index and the reflectance follow from the mean electronic permittivity. The principal indices are listed lowest first, and the birefringence is their spread.", "Tensors have x along a and y in the plane of a and b, and a Born tensor is that of the atom at its site's listed position, with a row for each direction of the field. An element's sites are numbered in the structure's order.", "The structure's stability wasn't tested in HSE06.", "The values leave out spin–orbit coupling."], "caution": "Some of these results are doubtful; see the notes after them.", "values": {"electronic_permittivity": 11.9, "refractive_index": 3.44, "principal_refractive_indices": [2.859, 3.701, 3.701], "birefringence": 0.843, "reflectance_below_the_gap": 0.302, "electronic_polarisability_Å3_per_formula_unit": 14.7, "electronic_permittivity_tensor": [[13.7, 0, 0], [0, 13.7, 0], [0, 0, 8.17]], "born_charges_e": [{"site": "Zn", "mean": 2.96, "tensor": [[2.58, 0, 0], [0, 2.58, 0], [0, 0, 3.71]]}, {"site": "W", "mean": 1.56, "tensor": [[1.79, 0, 0], [0, 1.79, 0], [0, 0, 1.11]]}, {"site": "Mo", "mean": 1.2, "tensor": [[1.41, 0, 0], [0, 1.41, 0], [0, 0, 0.77]]}, {"site": "N1", "mean": -2.09, "tensor": [[-2.02, 0, 0], [0, -2.02, 0], [0, 0, -2.23]]}, {"site": "N2", "mean": -2.25, "tensor": [[-2.16, 0, 0], [0, -2.16, 0], [0, 0, -2.42]]}]}, "structure": {"cell": {"a": 2.904, "c": 10.731}, "sites": [["Zn", "2g", 0, 0, 0.2511], ["W", "1c", "1/3", "2/3", 0], ["Mo", "1f", "2/3", "1/3", 0.5], ["N", "2h", "1/3", "2/3", 0.3797], ["N", "2i", "2/3", "1/3", 0.1209]], "relaxed_in": "r²SCAN", "starting_structure": "a calculated one from the Open Quantum Materials Database"}, "ground_state": {"method": "r²SCAN", "program": "dft", "energy_above_hull_meV_per_atom": 51, "magnetic_order": "none"}, "notes_on_the_results": {"notes": ["Where the gap without exact exchange is narrow or closed, as it is here, HSE06's electronic permittivity can be far off.", "The remaining notes are on the crystal's structure and ground state.", "In r²SCAN, a gap as narrow as this crystal's is often half the real one, or less."]}, "run_times": {"this_property": ["HSE06 single point (8 atoms, 72 k-points): 8 s on 16 vCPUs (Intel Xeon).", "HSE06 DFPT permittivity and Born charges with their ground state (8 atoms, 72 k-points, further k-points of its own for the field's response): 19 s on 16 vCPUs (AMD EPYC).", "Together these used 7.2 vCPU-minutes."]}}